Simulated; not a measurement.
{"formula": "Cu3(TeO3)2F2", "space_group": "C2/m", "property": "a calculation that gave no result", "of": {"calculation": "magnetocrystalline anisotropy", "settings": {"functional": "r2SCAN", "self-consistent": false}}, "method": {"name": "magnetocrystalline anisotropy, for the crystal as relaxed in r²SCAN+U+rVV10 (U = 3 eV on Cu)", "program": "dft"}, "notes": ["The remaining notes are on the crystal's structure and ground state.", "In our tests on ten oxides and oxychlorides of divalent Cu, the gap in r²SCAN with a U missed measured ones by 0.4 eV on average, and was from 1.0 too narrow to 0.4 too wide.", "r²SCAN+U+rVV10 can choose the wrong magnetic order, or give one to a crystal that really has none."], "structure": {"cell": {"a": 9.214, "b": 6.243, "c": 6.698, "beta": 105.85}, "sites": [["Cu", "2a", 0, 0, 0], ["Cu", "4i", 0.4352, 0, 0.1973], ["Te", "4i", 0.1696, 0, 0.6792], ["O", "4i", 0.3604, 0, 0.8568], ["O", "8j", 0.0734, 0.1956, 0.823], ["F", "4i", 0.3089, 0, 0.3811]], "relaxed_in": "r²SCAN+U+rVV10 (U = 3 eV on Cu)", "starting_structure": "a calculated one from the Open Quantum Materials Database"}, "ground_state": {"method": "r²SCAN+U+rVV10", "program": "dft", "energy_above_hull_meV_per_atom": 75, "magnetic_order": "antiferromagnetic"}, "notes_on_the_results": {"notes": ["The anisotropy is not settled, since second variation couldn't be solved, and self-consistent runs alone aren't made for an order of so low a symmetry. The finest k-mesh has 24 points, with a smearing of 0.05 eV."]}, "run_times": {"this_calculation": ["r²SCAN single point with force-theorem magnetic anisotropy, stopped by an error (26 atoms, 24 k-points, spin-polarised): 48 s on 16 vCPUs (AMD EPYC).", "r²SCAN single point (26 atoms, 24 k-points, spin-polarised): 46 s on 4 vCPUs (Intel Xeon).", "pymatgen, Ewald sums of magnetic dipoles: 1 s on 4 vCPUs (Intel Xeon).", "Together these used 16 vCPU-minutes."]}}